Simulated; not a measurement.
{"formula": "C11H11NO4S", "space_group": "P-1", "property": "Bader charges", "method": {"name": "r²SCAN+rVV10, with Bader's analysis of the density", "program": "our DFT code", "known_error": "In our tests on over 100 crystals, our DFT code's and VASP's mean charges of an element differed by 0.01 e in the median, and by about 0.3 e at most, in perchlorates, where our DFT code's match a calculation with all the electrons."}, "notes": ["Sites are numbered by element in the order of the structure's list, and are given only where an element's atoms differ by 0.05 e or more.", "A Bader charge is not an oxidation state: in a salt it's usually smaller, and in an alloy it also counts how the atoms share the space.", "Our own script averages the atoms' charges, and gives any maximum of the density on a bond between two like atoms of a non-metal or metalloid to those atoms.", "The remaining notes are on the crystal's structure and ground state.", "In a crystal of molecules, the gap in r²SCAN+rVV10 was typically 35 to 45% narrower than by G₀W₀ in our tests."], "structure": {"cell": {"a": 6.749, "b": 8.266, "c": 10.356, "alpha": 71.68, "beta": 77.03, "gamma": 78.11}, "sites": [["C", "2i", 0.01, 0.1353, 0.2512], ["C", "2i", 0.2204, 0.6267, 0.4463], ["C", "2i", 0.2237, 0.6311, 0.3109], ["C", "2i", 0.2464, 0.331, 0.0993], ["C", "2i", 0.258, 0.3378, 0.9578], ["C", "2i", 0.2652, 0.1783, 0.9166], ["C", "2i", 0.2582, 0.478, 0.1332], ["C", "2i", 0.2612, 0.4778, 0.2734], ["C", "2i", 0.2544, 0.4706, 0.5465], ["C", "2i", 0.2953, 0.3167, 0.5112], ["C", "2i", 0.3007, 0.3221, 0.3754], ["H", "2i", -0.0054, 0.986, 0.6679], ["H", "2i", 0.0445, 0.8747, 0.837], ["H", "2i", 0.0917, 0.7617, 0.7114], ["H", "2i", 0.1213, 0.1848, 0.8819], ["H", "2i", 0.193, 0.7463, 0.4736], ["H", "2i", 0.1958, 0.7526, 0.2331], ["H", "2i", 0.2527, 0.4696, 0.6518], ["H", "2i", 0.2692, 0.6022, 0.9473], ["H", "2i", 0.2884, 0.0604, 0.9995], ["H", "2i", 0.3252, 0.1936, 0.5867], ["H", "2i", 0.3886, 0.1755, 0.8285], ["O", "2i", 0.2652, 0.4792, 0.8659], ["O", "2i", 0.2709, 0.6271, 0.0379], ["O", "2i", 0.3029, 0.9912, 0.4363], ["O", "2i", 0.4226, 0.8769, 0.7466], ["N", "2i", 0.2234, 0.172, 0.2045], ["S", "2i", 0.3675, 0.1333, 0.3229]], "relaxed_in": "r²SCAN+rVV10", "starting_structure": "a measured one from the Crystallography Open Database"}, "values": {"mean_charges_e": {"C": 0.18, "H": 0.13, "O": -1.29, "N": -1.39, "S": 3.19}, "charges_of_unlike_sites_e": {"C1": 0.31, "C2": -0.02, "C3": -0.02, "C4": 0.37, "C5": 0.92, "C6": -0.05, "C7": 0.66, "C8": 0.01, "C9": -0.02, "C10": 0.0, "C11": -0.21, "H1": 0.07, "H2": 0.06, "H3": 0.06, "H4": 0.05, "H5": 0.1, "H6": 0.07, "H7": 0.11, "H8": 0.65, "H9": 0.05, "H10": 0.11, "H11": 0.06, "O1": -1.2, "O2": -1.2, "O3": -1.38, "O4": -1.37}, "mean_basin_volumes_Å3": {"C": 9.8, "H": 6.2, "O": 17.1, "N": 11.6, "S": 5.5}}, "ground_state": {"method": "r²SCAN+rVV10", "program": "our DFT code", "energy_above_hull_meV_per_atom": 251, "magnetic_order": "none"}, "run_times": {"this_property": ["Our DFT code, r²SCAN+rVV10 single point with Bader charges (56 atoms, 90 k-points): 20 s on 16 vCPUs (AMD EPYC)."]}}